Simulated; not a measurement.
{"formula": "InSnF5", "space_group": "Immm", "property": "orbital make-up of the electronic states", "method": {"name": "r²SCAN, with Löwdin's projections of the states", "program": "our DFT code", "known_error": "In our tests on 61 crystals, our DFT code and VASP agreed within 0.05 eV on a centre and 1 point on a share nine times in ten, but another choice of orbitals often changes a share by 10 to 60% of itself, and typically moves a centre by 0.1 eV, or by 0.3 for an early metal's d and 0.7 for a metal's p."}, "notes": ["Our DFT code projects the states on free atoms' orbitals, made orthogonal by Löwdin's method, and our own script averages over energy, so counts and shares are approximate.", "A shell's centre is the mean energy of the middle 80% of its filled states, over all its element's atoms, and its marks are the means around their 10% and 90% points. Its count includes its share of the bonds, so a formally empty shell has one too.", "What a shell has below the lowest energy that is counted, as in the 2s bands of N, O and F, is left out, so its count can be short.", "Energies are from the valence-band top, and states are counted down to −12 eV, or −17 for In 5s and Sn 5s. A shell may have gaps between its marks, so its centre is a mean and needn't be a level. Weight in a distant band can pull a mark far out, and the centre too.", "The shares of the highest filled and the lowest empty state are means over any states that are degenerate with them. Those within 0.3 eV can differ, since a flatter band nearby can outweigh that state.", "The rest of the states lies in shells that aren't named, such as most elements' outer s, or in no orbital, as between the atoms.", "These states are calculated without spin–orbit coupling, which would split In 5p and Sn 5p.", "The remaining notes are on the crystal's structure and ground state.", "The gap of a halide in r²SCAN is typically 25 to 35% too narrow, by our tests."], "values": {"filled_shells": {"In 5s": {"electrons_per_atom": 0.4, "centre_eV": -6.67, "lower_mark_eV": -7.5, "upper_mark_eV": -3.3}, "In 5p": {"electrons_per_atom": 0.6, "centre_eV": -4.83, "lower_mark_eV": -6.2, "upper_mark_eV": -2.5}, "Sn 5s": {"electrons_per_atom": 1.9, "centre_eV": -3.33, "lower_mark_eV": -7.1, "upper_mark_eV": -0.2}, "Sn 5p": {"electrons_per_atom": 0.6, "centre_eV": -4.64, "lower_mark_eV": -5.6, "upper_mark_eV": -3.6}, "F 2p": {"electrons_per_atom": 5.6, "centre_eV": -3.93, "lower_mark_eV": -5.9, "upper_mark_eV": -3.0}}, "shares_within_0.3_eV_of_the_valence_band_top_percent": {"Sn 5s": 51, "F 2p": 44, "In 5p": 1, "In 5s": 1, "the rest": 3}, "shares_within_0.3_eV_of_the_conduction_band_bottom_percent": {"Sn 5p": 63, "In 5s": 18, "F 2p": 8, "In 5p": 1, "the rest": 9}, "shares_of_the_highest_filled_state_percent": {"Sn 5s": 50, "F 2p": 46, "In 5s": 1, "the rest": 2}, "shares_of_the_lowest_empty_state_percent": {"Sn 5p": 62, "In 5s": 20, "F 2p": 7, "the rest": 10}}, "structure": {"cell": {"a": 4.169, "b": 6.954, "c": 8.656}, "sites": [["In", "2a", 0, 0, 0], ["Sn", "2c", 0.5, 0.5, 0], ["F", "2b", 0, 0.5, 0.5], ["F", "4g", 0, 0.3009, 0], ["F", "4i", 0, 0, 0.2371]], "relaxed_in": "r²SCAN", "starting_structure": "a calculated one from the Alexandria database"}, "ground_state": {"method": "r²SCAN", "program": "our DFT code", "energy_above_hull_meV_per_atom": 81, "magnetic_order": "none"}, "run_times": {"this_property": ["Our DFT code, r²SCAN single point with density of states (7 atoms, 7×7×7 k-mesh, 16×16×16 k-mesh for the density of states): 18 s on 16 vCPUs (AMD EPYC)."]}}